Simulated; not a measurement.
{"formula": "Ag2SnSb", "space_group": "C2/m", "property": "band gap", "method": {"name": "HSE06, without phonons or spin–orbit coupling, but for the values that name the coupling", "program": "dft", "known_error": "In our tests HSE06 closed several narrow gaps, of up to 0.3 eV, and an optical one of 0.75 eV. A zero can also be false where the real crystal has a lower symmetry."}, "values": {"band_gap_eV": 0.0, "band_gap_with_spin_orbit_eV": 0.0}, "structure": {"cell": {"a": 17.719, "b": 3.52, "c": 5.922, "beta": 98.48}, "sites": [["Ag", "4i", 0.0102, 0, 0.2534], ["Ag", "4i", 0.2549, 0, 0.6925], ["Sn", "4i", 0.3861, 0, 0.4419], ["Sb", "4i", 0.1397, 0, 0.0094]], "relaxed_in": "r²SCAN", "starting_structure": "a calculated one from the Alexandria database"}, "ground_state": {"method": "r²SCAN", "program": "dft", "energy_above_hull_meV_per_atom": 155, "band_gap_eV": 0.0, "band_gap_with_spin_orbit_eV": 0.0, "magnetic_order": "none"}, "notes_on_the_results": {"notes": ["When HSE06 is made self-consistent with spin–orbit coupling, there is still no gap.", "The remaining notes are on the crystal's structure and ground state.", "The crystal's relaxation began in space group P-1 with 8 atoms in the primitive cell, and ended within 0.03 Å of the higher symmetry of space group C2/m."]}, "run_times": {"this_property": ["HSE06 single point with band energies (8 atoms, 96 k-points, bands at 14 k-points): 26 s on 16 vCPUs (AMD EPYC).", "r²SCAN+SOC single point with band energies (8 atoms, 168 k-points, with a search for the band edges over many further k-points): 59 s on 16 vCPUs (Intel Xeon).", "HSE06+SOC single point with band energies (8 atoms, 96 k-points, bands at 4 k-points): 5.1 min on 32 vCPUs (Intel Xeon).", "Together these used 3.1 vCPU-hours."]}}